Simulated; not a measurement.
{"formula": "RbAcPdO3", "space_group": "C2/m", "property": "refractive index and optical absorption", "method": {"name": "r²SCAN by independent particles, moved to HSE06's gap, without excitons, local fields, phonons or spin–orbit coupling", "program": "dft", "known_error": "In our tests on 54 crystals with direct gaps over 1.2 eV, it missed the refractive index measured below the gap by 3% on average, while Abbe numbers were about a quarter too high, and absorption near the edge was often only half the measured."}, "notes": ["The onsets share the error of HSE06's gap. We have no test on such crystals, and in our tests on nine compounds of Pd, Pt or Ir without moments, none an oxide, fluoride or chloride, HSE06 missed the measured gap by 0.3 eV on average, either way.", "Coordinates of k are in the reciprocal axes of the conventional cell."], "caution": "Some of these results are doubtful; see the notes after them.", "values": {"refractive_index_at_long_wavelengths": 2.13, "electronic_permittivity": 4.52, "refractive_index_at_589_nm": 2.23, "refractive_index_at_589_nm_by_polarisation": {"at 3° from c": 2.0, "nearly perpendicular to the bc plane": 2.27, "along b": 2.4}, "birefringence_at_long_wavelengths": 0.289, "birefringence_at_589_nm": 0.403, "abbe_number": null, "onset_of_direct_absorption_at_1_per_μm_eV": 3.1, "onset_above_band_gap_eV": 1.17, "onset_of_direct_absorption_at_10_per_μm_eV": 3.37, "direct_absorption_at_589_nm_per_μm": 0, "efficiency_of_an_ideal_solar_cell_0.5_μm_thick_by_direct_absorption_percent": 2.7}, "structure": {"cell": {"a": 13.871, "b": 4.051, "c": 7.907, "beta": 106.02}, "sites": [["Rb", "4i", 0.1381, 0, 0.0633], ["Pd", "4i", 0.4927, 0, 0.72], ["Ac", "4i", 0.1503, 0, 0.5848], ["O", "4i", 0.0072, 0, 0.3092], ["O", "4i", 0.3371, 0, 0.6315], ["O", "4i", 0.3538, 0, 0.2171]], "relaxed_in": "r²SCAN", "starting_structure": "a calculated one from the Alexandria database"}, "ground_state": {"method": "r²SCAN", "program": "dft", "energy_above_hull_meV_per_atom": 0, "magnetic_order": "none"}, "notes_on_the_results": {"notes": ["Every transition is moved up by 1.37 eV, which makes the least direct gap 2.45 eV, as in HSE06. The band gap in HSE06 is 1.92 eV, and without phonons nothing is absorbed between the two.", "The transition across r²SCAN's least direct gap, at the zone-boundary point k = (1, 0, 0), is forbidden or nearly so: its Kane energy 2|p|²/m is under 0.01 eV. The first transition at that point whose mean Kane energy is 1 eV or more lies 0.89 eV higher.", "Direct absorption that is under 1 per μm, but can still matter in a thick piece, begins at the least direct gap of 2.45 eV.", "Some polarisation reaches 1 per μm at 3.07 eV, and at 3.38 eV all of them do, a spread of 0.31 eV. The first polarisation lies along b and the last at 37° from c, 90° apart.", "Up to 9 eV, the mean ε₂, smoothed by 0.1 eV, has peaks of 3.2 at 3.9 eV, 2.9 at 4.7 eV and 6.2 at 6.6 eV.", "The mean index rises by 0.1019 from 656 to 486 nm, for an Abbe number of 12.1, which doesn't count, since the crystal absorbs at or near those wavelengths.", "Sunlight (AM1.5G) offers 16.4 mA/cm² above the band gap of 1.92 eV, of which a film 500 nm thick on a mirror, with no reflection at its front, absorbs 1.9 by direct transitions. With only the radiative loss of a perfect absorber with that gap, a film's efficiency would be 2.7%. With so indirect a gap a real film also absorbs with a phonon's help, as silicon does, and could be far more efficient. That is as uncertain as the absorption near the edge.", "The shift exceeds the gap that it corrects, so the strength of the absorption near the edge is uncertain.", "The remaining notes are on the crystal's structure and ground state.", "In our tests on compounds of Rh, Ir, Pd, Pt or Au with oxygen or a halogen, so narrow a gap in r²SCAN was typically 45 to 65% narrower than HSE06's, which may itself be too wide."]}, "run_times": {"this_property": ["HSE06 single point with band energies (12 atoms, 80 k-points, bands at 5 k-points): 48 s on 32 vCPUs (Intel Xeon).", "r²SCAN single point with independent-particle optics, 2 runs (12 atoms, 160 k-points): 69 s (1 k-point for the optics, 51 empty bands) and 27 min (77 empty bands, k·p interpolation between the k-points) on 4 vCPUs (Intel Xeon).", "Together these used 2.3 vCPU-hours."]}}